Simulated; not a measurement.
{"formula": "Nb2NiPd", "space_group": "P4/mmm", "property": "electric field gradients and quadrupole couplings", "method": {"name": "r²SCAN", "program": "our DFT code", "known_error": "In our tests on 74 crystals, 83 quadrupole couplings of various elements lay typically 10% from the measured ones, and within 25% four times in five, though small ones can be far off."}, "notes": ["The gradients are for atoms at rest. Vzz is the tensor's principal value of largest size. A coupling is the size of eQVzz/h, for the isotope's tabulated quadrupole moment Q (Stone, IAEA, INDC(NDS)-0833, 2021).", "The gradient at Pd is what is left of large parts that cancel. In our repeats of gradients over 0.3 × 10²¹ V/m² that passed our other checks, our DFT code's and VASP's sizes differed by over a quarter at 3 of 36 sites of Pd and 12 of 55 of Pt.", "The gradient at Ni is less sure than the known error says. In our repeats of gradients over 0.3 × 10²¹ V/m² that passed our other checks, our DFT code's and VASP's sizes differed by over a quarter at 17 of 48 sites of Ni and 12 of 44 of Ir, against 4% of all others."], "caution": "Some of these results are doubtful; see the notes after them.", "structure": {"cell": {"a": 2.769, "c": 7.861}, "sites": [["Nb", "2g", 0, 0, 0.2341], ["Ni", "1c", 0.5, 0.5, 0], ["Pd", "1d", 0.5, 0.5, 0.5]], "relaxed_in": "r²SCAN", "starting_structure": "a calculated one from the Alexandria database"}, "values": {"sites": {"Nb": {"Vzz_1e21_V_per_m2": -1.76, "asymmetry": 0.0, "Vzz_axis": "along c", "isotope": "93Nb", "quadrupole_coupling_size_MHz": 13.6, "highest_NQR_line_MHz": 2.27}, "Ni": {"Vzz_1e21_V_per_m2": -2.0, "asymmetry": 0.0, "isotope": "61Ni", "quadrupole_coupling_size_MHz": 7.84, "highest_NQR_line_MHz": 3.92}, "Pd": {"Vzz_1e21_V_per_m2": -0.26, "asymmetry": 0.0, "isotope": "105Pd", "quadrupole_coupling_size_MHz": 4.08, "highest_NQR_line_MHz": 1.22}}}, "ground_state": {"method": "r²SCAN", "program": "our DFT code", "energy_above_hull_meV_per_atom": 62, "magnetic_order": "none"}, "notes_on_the_results": {"notes": ["By Löwdin's projections, Nb's d orbitals hold 4.39 electrons, and dxy + dx²−y² − (dxz + dyz)/2 − dz² is +0.22, with z along the axis of Vzz. These counts move charge from anions to cations, so they compare only between sites with like neighbours, and to about 0.03 electron. A positive imbalance makes Vzz more positive, but uneven p orbitals, which aren't counted, often outweigh it.", "At Ni and Pd, a coarser mesh of k-points may change the gradient by up to a quarter, or by 0.04 × 10²¹ V/m² where it is small."]}, "run_times": {"this_property": ["Our DFT code, r²SCAN single point with electric field gradients (4 atoms, 16,000 k-points): 16 s on 16 vCPUs (AMD EPYC).", "Our DFT code, r²SCAN single point with electric field gradients (4 atoms, 6,174 k-points): 26 s on 4 vCPUs (AMD EPYC).", "Our DFT code, r²SCAN single point (4 atoms, 3,468 k-points): 24 s on 4 vCPUs (AMD EPYC).", "Together these used 7.6 vCPU-minutes."]}}